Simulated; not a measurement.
{"step": "cyclo[C(CCH2)CCHCHCH]* → cyclo[CCCHCHCH]* + CH2C*", "face": "NiSi₂(111)", "about": "Part of a network of reactions for the thermal atomic layer deposition of NiSi2 on itself. The slab was cut from the crystal at rev-vdW-DF2's lattice (a = 5.437 Å), and is 10.9 Å thick, with its lowest 50% of atoms held and Si outermost. In rev-vdW-DF2 it had the lowest surface energy of 18 endings of 9 low-index faces that aren't polar, each in its smallest cell, at chemical potentials midway between those of the film's equilibria with its two neighbouring solids. In rev-vdW-DF2's tests of this slab with Cl, CO and an adatom, a finer k-mesh than the energies' moved an energy of adsorption by up to 0.02 eV (2.5%), a wider cell (where the site was the same) by 0.009 eV (1.1%), and more held layers by 0.01 eV (1.2%), where the percentages are of those energies' mean size.", "method": "Plane-wave PAW DFT in our DFT code. rev-vdW-DF2 made the structures and vibrations, from starts that learned potentials proposed, and r²SCAN+rVV10, optB88-vdW and RPBE are single points on those structures. optB88-vdW is close kin to rev-vdW-DF2, so their agreement shows little, and RPBE has no dispersion, so it binds large fragments too weakly. A star marks what is adsorbed. Each fragment is alone in its cell on a clean face, where a film that grows is crowded and rough. Energies are electronic, with no zero-point energy unless they say so. The slab is Ni36Si72, with its lowest 54 atoms held, in a cell of 1.15 nm² by 30 Å, with a dipole correction. Its k-mesh is 2×2 shifted for structures and 3×3 shifted for energies, which are extrapolated from a Gaussian smearing of 0.2 eV. Each energy had a search for lower electronic states. rev-vdW-DF2's also tested for a magnet, and the other methods have spin only where it found one. Wavenumbers are with the slab held still, so by the reduced mass the stretch of a bond to one of its atoms is too low, by up to about half where that atom is much the lighter. Reactants and products are each at their lowest found, and apart, from runs that aren't among those timed here. Atoms count as bonded within 1.22 times the sum of their covalent radii plus 0.1 Å, and hollows of different stacking aren't told apart.", "search": "The learned potential PET-MAD began 18 scans and 40 guesses with the bonds half made, and refined the lowest, which it also tried at 24 other places. Another learned potential climbed from 32 copies of the lowest tops. DFT tried 2 of the lowest paths, and a lower one may exist. Moves between sites and conformers are taken to be faster than the step. One calculator jumped between all these structures, which is the likely cause of any warning on its trajectory's energy.", "known_errors": ["Against 15 barriers of small molecules on Ru, Rh, Ir and NiAl, derived from measurements (three are those of functionals that match molecular beams, one of them RPBE), the mean absolute error was 0.41 eV (46% of the mean size) in rev-vdW-DF2, 0.50 (55%) in r²SCAN+rVV10, 0.35 (39%) in optB88-vdW and 0.16 (18%) in RPBE. On average rev-vdW-DF2 put the 7 from the gas 0.56 eV (77%) too low, the 5 splittings on the surface 0.29 eV (31%) too low and the 3 recombinations 0.28 eV (22%) too high. In rev-vdW-DF2, 29 differences between them of over 0.2 eV (0.87 on average) were 58% off, and 86% had the right sign. So rev-vdW-DF2 missed our pass mark (0.2 eV and 25%, with differences under 50% off and 85% right in sign). RPBE met it. Trends between faces are barely tested. No measured case had a halogen, a precursor or a large ligand, or was on Mo or a silicide.", "A random 162 steps were searched again on PET-MAD alone, about three times as hard and from another seed. In rev-vdW-DF2 its top was over 0.1 eV lower (about 14% of a typical barrier) in 24, and that much higher in 11. Only 10 of the lower ones were converged saddles that lead to the products, and those were at most 0.5 eV lower.", "As a test of the program alone, VASP made r²SCAN+rVV10 single points on the same structures for 1099 steps of smaller fragments without spin. Its barriers differed from our DFT code's by a mean 0.004 eV (0.6% of their mean size), and by at most 0.03."], "outcome": "The top is a saddle that was converged on DFT's forces, with a negative curvature along its mode. DFT relaxations from its two sides gave the structures before and after it. Those could stop at 0.05 eV/Å, so either may be a shelf and no true minimum.", "top_above_the_reactants_eV": {"rev-vdW-DF2": 1.61, "r²SCAN+rVV10": 1.68, "optB88-vdW": 1.61, "RPBE": 1.63, "range": "0.07 eV, 4% of their mean size (0.07 eV without RPBE)"}, "reaction_energy_eV": {"rev-vdW-DF2": 0.53, "r²SCAN+rVV10": 0.56, "optB88-vdW": 0.54, "RPBE": 0.62, "range": "0.09 eV, 16% of their mean size (0.03 eV without RPBE)", "signs": "agree"}, "rates": {"about": "By transition-state theory, at kT/h over the highest in free energy of the top and the two sides, with no tunnelling, diffusion or count of equivalent paths. Where two fragments meet, a constant is per site, and is to be multiplied by both coverages. The adsorbate's atoms vibrate harmonically on a rigid slab, with imaginary modes and those under 50 cm⁻¹ raised to that, which understates the entropy of what is loosely bound.", "°C": [200, 300, 400], "forward": {"rev-vdW-DF2_zero_point_change_to_the_top_eV": -0.1, "rev-vdW-DF2_prefactor_over_the_top_at_300_°C_per_s": "6.0e+12", "log10_rate_constant_per_s": {"rev-vdW-DF2": [-3.3, -0.5, 1.5], "r²SCAN+rVV10": [-4.1, -1.1, 1.0], "optB88-vdW": [-3.4, -0.5, 1.5], "RPBE": [-3.6, -0.7, 1.4], "range": [0.8, 0.6, 0.5], "range_without_RPBE": [0.8, 0.6, 0.5]}}, "backward": {"rev-vdW-DF2_zero_point_change_to_the_top_eV": -0.05, "rev-vdW-DF2_prefactor_over_the_top_at_300_°C_per_s": "2.9e+13", "log10_rate_constant_per_s": {"rev-vdW-DF2": [2.4, 4.4, 5.8], "r²SCAN+rVV10": [2.0, 4.1, 5.5], "optB88-vdW": [2.5, 4.5, 5.9], "RPBE": [3.1, 5.0, 6.3], "range": [1.1, 0.9, 0.8], "range_without_RPBE": [0.5, 0.4, 0.4]}}}, "in_rev-vdW-DF2": {"apart": {"cyclo[C(CCH2)CCHCHCH]*": "C to 1 Si (×2); C to 1 Ni and 1 Si", "cyclo[CCCHCHCH]*": "C to 1 Ni and 1 Si; C to 1 Si (×2)", "CH2C*": "C to 1 Ni and 2 Si; C to 1 Si"}, "along_the_path": {"before": {"eV_against_the_top_on_the_structures_mesh": -1.31, "parting_C4–C5_Å": 1.51, "bonded": "C to 1 Si (×2); C to 1 Ni and 1 Si (×2)"}, "top": {"eV_against_the_top_on_the_structures_mesh": 0.0, "parting_C4–C5_Å": 2.42, "bonded": "C to 1 Si (×2); C to 1 Ni and 1 Si (×2)"}, "after": {"eV_against_the_top_on_the_structures_mesh": -0.51, "parting_C4–C5_Å": 3.53, "bonded": "C to 1 Si (×3); C to 1 Ni and 1 Si (×2)"}}, "at_the_top": {"bonds_to_the_slab_Å": {"C1–Si(s)": [2.01], "C4–Si(s)": [1.88], "C4–Ni(s)": [1.95], "C5–Si(s)": [1.89], "C6–Si(s)": [1.88], "C6–Ni(s)": [2.27]}, "own_bonds_Å": {"C1–C4": 1.47, "C5–C6": 1.51, "C6–C7": 1.43, "C7–C9": 1.41, "C5–C11": 1.41, "C9–C11": 1.41}, "bader_charge_e": -2.77, "bader_charges_e": {"C1": -0.49, "C4": -0.88, "C5": -0.69, "C6": -0.79, "C7": -0.04, "C9": -0.03, "C11": -0.04}, "work_function_eV": {"clean": 4.74, "with_it": 4.35}, "d_band_centre_of_the_bonded_atoms_when_clean_eV": -2.67, "largest_move_of_a_slab_atom_Å": 0.25, "wavenumbers_cm-1": "229i 65 127 162 207 264 280 316 399 445 462 563 608 671 730 787 804 863 886 958 996 1035 1049 1086 1109 1120 1198 1276 1378 1393 1416 2918 2975 3097 3104 3124", "structure_Å": "C1 0.00 0.00 1.67; H2 0.45 -0.95 2.01; H3 -0.56 0.46 2.49; C4 0.94 0.85 0.92; C5 3.21 0.27 1.52; C6 4.36 1.23 1.31; C7 5.15 1.14 2.49; H8 6.05 1.73 2.69; C9 4.54 0.25 3.40; H10 4.90 0.03 4.40; C11 3.38 -0.28 2.81; H12 2.75 -1.05 3.24; Si(s) -1.01 -0.63 0.05; Ni(s) 0.94 0.37 -0.96; Si(s) 0.89 2.56 0.15; Si(s) 2.76 -0.67 -0.06; Ni(s) 4.75 0.39 -0.76; Si(s) 4.59 2.61 0.06"}}, "run_times": ["a search for a fragment's poses with the learned potential PET-MAD (120 atoms): 705 s on 16 vCPUs (AMD EPYC).", "a search for a step's saddles with the learned potential PET-MAD (120 atoms): 802 s on 16 vCPUs (AMD EPYC).", "rev-vdW-DF2 search for a saddle and its ends in our DFT code, with the learned potential PET-MAD choosing the steps (120 atoms): 764 s on 16 vCPUs (AMD EPYC).", "rev-vdW-DF2 relaxation of a slab in our DFT code (108 atoms): 33 s on 16 vCPUs (AMD EPYC).", "rev-vdW-DF2 single point on a slab in our DFT code, with a search for lower electronic states, 3 runs (108 to 120 atoms): 26 to 335 s each on 16 vCPUs (AMD EPYC).", "r²SCAN+rVV10 single point on a slab in our DFT code, with a search for lower electronic states, 2 runs (108 to 120 atoms): 154 to 504 s each on 16 vCPUs (AMD EPYC, Intel Xeon).", "optB88-vdW single point on a slab in our DFT code, with a search for lower electronic states, 2 runs (108 to 120 atoms): 47 to 147 s each on 16 vCPUs (AMD EPYC, Intel Xeon).", "RPBE single point on a slab in our DFT code, with a search for lower electronic states, 2 runs (108 to 120 atoms): 34 to 56 s each on 16 vCPUs (AMD EPYC).", "searches for saddles and their ends with a learned potential, and not DFT (120 atoms): 17 s on one shared H100.", "rev-vdW-DF2 force constants of an adsorbate by finite differences in our DFT code, 2 runs (120 atoms): 723 to 793 s each on 16 vCPUs (AMD EPYC)."]}